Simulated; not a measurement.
{"formula": "Ca2Pt7AlP3", "space_group": "I-4m2", "property": "electric field gradients and quadrupole couplings", "method": {"name": "r²SCAN", "program": "dft", "known_error": "In our tests on 74 crystals, 83 quadrupole couplings of various elements lay typically 10% from the measured ones, and within 25% four times in five, though small ones can be far off."}, "notes": ["The gradients are for atoms at rest. Vzz is the tensor's principal value of largest size. A coupling is the size of eQVzz/h, for the isotope's tabulated quadrupole moment Q (Stone, IAEA, INDC(NDS)-0833, 2021). A site's number counts its element's sites in the structure's order.", "Spin–orbit coupling is left out, which can move the gradients at and beside Pt. In our tests it moved some heavy elements' by next to nothing, and Bi's in Bi₂Se₃ by over half."], "caution": "Some of these results are doubtful; see the notes after them.", "values": {"sites": {"Ca": {"Vzz_1e21_V_per_m2": -0.58, "asymmetry": 0.26, "isotope": "43Ca", "quadrupole_coupling_size_MHz": 0.575, "highest_NQR_line_MHz": 0.122}, "Pt1": {"Vzz_1e21_V_per_m2": null}, "Pt2": {"Vzz_1e21_V_per_m2": null}, "Pt3": {"Vzz_1e21_V_per_m2": null}, "Pt4": {"Vzz_1e21_V_per_m2": null}, "Al": {"Vzz_1e21_V_per_m2": 0.0}, "P1": {"Vzz_1e21_V_per_m2": 2.39, "asymmetry": 0.0}, "P2": {"Vzz_1e21_V_per_m2": -1.01, "asymmetry": 0.63}}}, "structure": {"cell": {"a": 4.008, "c": 26.998}, "sites": [["Ca", "4e", 0, 0, 0.3339], ["Pt", "2a", 0, 0, 0], ["Pt", "4e", 0, 0, 0.2064], ["Pt", "4f", 0, 0.5, 0.0711], ["Pt", "4f", 0, 0.5, 0.5731], ["Al", "2b", 0, 0, 0.5], ["P", "2c", 0, 0.5, 0.25], ["P", "4e", 0, 0, 0.1219]], "relaxed_in": "r²SCAN", "starting_structure": "a calculated one from the Materials Project"}, "ground_state": {"method": "r²SCAN", "program": "dft", "energy_above_hull_meV_per_atom": 0, "magnetic_order": "none"}, "notes_on_the_results": {"notes": ["In 10²¹ V/m², Vzz comes out as −9.4 (asymmetry 0.00) at Pt1, +46.8 (asymmetry 0.53) at Pt2, −4.59 (asymmetry 0.94) at Pt3 and −5.09 (asymmetry 0.40) at Pt4. That isn't given as a value, since it's what is left of large parts that cancel, on which our codes have disagreed.", "At Al, Vzz is under 0.005 in size, and is counted as zero.", "At Ca, P1 and P2, a coarser mesh of k-points may change the gradient by up to a quarter, or by 0.04 × 10²¹ V/m² where it is small.", "Where the asymmetry is near 1, Vzz's sign and axis say little."]}, "run_times": {"this_property": ["r²SCAN single point with electric field gradients (13 atoms, 1,024 k-points): 21 s on 16 vCPUs (AMD EPYC).", "r²SCAN single point with electric field gradients (13 atoms, 400 k-points): 38 s on 4 vCPUs (AMD EPYC).", "Together these used 8.1 vCPU-minutes."]}}